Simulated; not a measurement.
{"formula": "Ca4Si3O9(OH)2", "space_group": "Ama2", "property": "refractive index and optical absorption", "method": {"name": "r²SCAN by independent particles, moved to HSE06's gap, without excitons, local fields, phonons or spin–orbit coupling", "program": "dft", "known_error": "In our tests on 54 crystals with direct gaps over 1.2 eV, it missed the refractive index measured below the gap by 3% on average, while Abbe numbers were about a quarter too high, and absorption near the edge was often only half the measured."}, "notes": ["The onsets share the error of HSE06's gap. In our tests on 19 crystals other than halides to which it gave over 6 eV, HSE06 missed the measured gap, mostly an edge of absorption, by 0.65 eV on average, and was usually too narrow.", "The remaining notes are on the crystal's structure and ground state.", "The gap in r²SCAN is typically 20 to 30% too narrow, by our tests."], "values": {"refractive_index_at_long_wavelengths": 1.63, "electronic_permittivity": 2.67, "refractive_index_at_589_nm": 1.65, "birefringence_at_long_wavelengths": 0.003, "birefringence_at_589_nm": 0.003, "abbe_number": 68, "onset_of_direct_absorption_at_1_per_μm_eV": 7.05, "onset_above_band_gap_eV": 0.45, "onset_of_direct_absorption_at_10_per_μm_eV": 8.02, "direct_absorption_at_589_nm_per_μm": 0, "efficiency_of_an_ideal_solar_cell_0.5_μm_thick_by_direct_absorption_percent": 0.0}, "measured": ["Measured on Ca4Si3O9(OH)2 (foshagite, P-1): refractive index 1.594 (at 589 nm, middle principal value).", "Measured on Ca4Si3O9(OH)2 (foshagite, P-1): refractive index 1.598 (at 589 nm, greatest principal value)."], "structure": {"cell": {"a": 20.533, "b": 10.349, "c": 9.094}, "sites": [["Ca", "4a", 0, 0, 0], ["Ca", "4a", 0, 0, 0.4074], ["Ca", "4b", 0.25, 0.1166, 0.5203], ["Ca", "4b", 0.25, 0.3346, 0.2336], ["Ca", "8c", 0.1371, 0.0938, 0.2232], ["Ca", "8c", 0.1466, 0.0984, 0.8458], ["H", "4b", 0.25, 0.0085, 0.9991], ["H", "4b", 0.25, 0.4539, 0.7548], ["H", "8c", 0.1511, 0.3378, 0.7664], ["Si", "8c", 0.0037, 0.2136, 0.6908], ["Si", "8c", 0.1261, 0.3013, 0.5328], ["Si", "8c", 0.1269, 0.3831, 0.0431], ["O", "4b", 0.25, 0.0138, 0.8933], ["O", "4b", 0.25, 0.0462, 0.2703], ["O", "8c", 0.0252, 0.142, 0.2128], ["O", "8c", 0.0367, 0.1472, 0.8301], ["O", "8c", 0.0534, 0.3822, 0.121], ["O", "8c", 0.0585, 0.2168, 0.5532], ["O", "8c", 0.1101, 0.453, 0.5224], ["O", "8c", 0.1114, 0.4309, 0.8772], ["O", "8c", 0.1622, 0.2436, 0.0501], ["O", "8c", 0.1698, 0.2428, 0.4025], ["O", "8c", 0.1698, 0.2793, 0.6873], ["O", "8c", 0.1736, 0.4836, 0.1316]], "relaxed_in": "r²SCAN", "starting_structure": "a measured one from the Crystallography Open Database"}, "ground_state": {"method": "r²SCAN", "program": "dft", "energy_above_hull_meV_per_atom": 1, "magnetic_order": "none"}, "notes_on_the_results": {"notes": ["Every transition is moved up by 1.09 eV, which makes the least direct gap 6.60 eV, as in HSE06. That is also its band gap.", "The transition across r²SCAN's least direct gap, at Γ, is weak: its Kane energy 2|p|²/m is 0.24 eV, as a mean over polarisations (0.05 along a, 0.66 along b and 0.00 along c). That is summed over the 2 transitions within about 0.03 eV of the lowest. The first transition at that point whose mean Kane energy is 1 eV or more lies 0.86 eV higher.", "Direct absorption that is under 1 per μm, but can still matter in a thick piece, begins at the least direct gap of 6.60 eV.", "Some polarisation reaches 1 per μm at 6.83 eV, and at 7.39 eV all of them do, a spread of 0.56 eV. By axis, it is first reached at 6.83 eV along a, 7.06 eV along b and 7.39 eV along c.", "Up to 14 eV, the mean ε₂, smoothed by 0.1 eV, has a peak of 3.5 at 11.8 eV."]}, "run_times": {"this_property": ["HSE06 single point with band energies (80 atoms, 9 k-points, bands at 5 k-points): 80 s on 32 vCPUs (Intel Xeon).", "r²SCAN single point with independent-particle optics (80 atoms, 16 k-points, 551 bands, k·p interpolation between the k-points): 2.3 min on 16 vCPUs (Intel Xeon).", "r²SCAN single point with independent-particle optics (80 atoms, 16 k-points, 1 k-point for the optics, 232 empty bands): 67 s on 16 vCPUs (Intel Xeon).", "Together these used 98 vCPU-minutes."]}}